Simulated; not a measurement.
{"material": "MoSSe (Se–Mo–S from the bottom) on MoSSe (S–Mo–Se from the bottom), parallel, at −4% biaxial strain", "series": ["MoSSe (Se–Mo–S from the bottom) on MoSSe (S–Mo–Se from the bottom), parallel: the biaxial strain changes"], "method": "Plane-wave PAW DFT in VASP, with static nuclei and a dipole correction, for a free-standing stack. It's relaxed in r²SCAN+rVV10 at 380 eV and 12×12 k-points, and again in each of rev-vdW-DF2, optB86b-vdW and LDA, on that method's own lattice. The lattice is the lone layer's, with the stated strain (positive is tensile). HSE06-D3(BJ) gives single points on the r²SCAN+rVV10 structures, at 350 eV and 9×9 k-points. Levels are generalised Kohn–Sham ones, on the mesh and the lines of symmetry, or for HSE06 on its mesh and at the main method's edges and valleys. Spin–orbit coupling is left out unless it's named, and starts with spin were tried in r²SCAN+rVV10. Each layer's type of structure is assumed, and it may never have been made in that form. The whole upper layer is shifted along the cell's long diagonal, and at each shift only its mean place in the plane is held. Each stacking keeps its symmetry, which in the hollows is threefold. Barriers and stresses are read from a Fourier series through those energies and slopes. Real bilayers switch by moving their walls, so the barrier gives no coercive field. The FFT grids are set by hand, so that compared runs share them, and VASP warns wherever one is under its accurate size.", "definitions": "In the eclipsed stacking the facing anions lie over each other, and the hollow ones are a third and two thirds of the cell's long diagonal from it. A stacking's letters are its planes' sites from the bottom, with capitals for the anions and a space between layers. Two layers are parallel if the sites run the same way from the first plane of each to its second. The binding energy is against the layers alone on the same lattice, per area of one interface, and a spacing is between the facing planes of atoms. The potential's step is the electrostatic potential in the vacuum above less that below, and so is positive where the dipole points up. An electron's vacuum level is that much higher below than above. The polarisation is the dipole per area, which is ε₀ times the step. The moved electrons are those that cross the middle of a gap as the layers are put together.", "known_errors": ["Against measurements, r²SCAN+rVV10's mean absolute error, as a share of their mean, is 16% for the steps of BN's and four dichalcogenides' parallel stacks of 2 to 6 layers (chiefly Wang et al., arXiv:2108.07659, and Cao et al., arXiv:2407.20303; 14 values, mostly too low; 18% in changes between like cases, with 13 of 16 the right way; mark met); 2.8% for a BN bilayer's steps up to 1.7 GPa (arXiv:2609.30491; 5 values, mostly too high; 13% in changes between like cases, with 10 of 10 the right way; mark met); 6% for the splittings at K between the layers of WSe₂ (2 values; 36% in changes between like cases, with 1 of 1 the right way; mark met); 7% for bilayers' shear modes (10 values, mostly too low; 29% in changes between like cases, with 4 of 4 the right way; mark met); 6% for their breathing modes (7 values, mostly too low; 48% in changes between like cases, with 5 of 5 the right way; mark met); 51% for a shear wall's width in WS₂ (Weston et al., arXiv:1911.12664, who don't define it; 1 value, too high; mark missed); 0.3% for hexagonal layers' lattice constants, against their bulk crystals' (11 values, mostly too high; 2.2% in changes between like cases, with 53 of 53 the right way; mark met); 1.6% for the distances between layers' middles, against their bulk crystals' (13 values, mostly too high; 3.4% in changes between like cases, with 67 of 67 the right way; mark met). The marks are our own, and were set beforehand.", "Barriers and binding energies weren't checked against measurements. In an early sample of these bilayers, the bridge's energy differs from the RPA's by 6% (40 cases, and 30% at worst) in r²SCAN+rVV10, and by 77% (40 cases, mostly above, and 124% at worst) in HSE06-D3(BJ). Neither the RPA nor HSE06-D3(BJ) has its own spacings, on which that energy depends steeply.", "The LDA has no long-range dispersion. Its binding energies in an early sample of bilayers differ from r²SCAN+rVV10's by 34% (144 cases, mostly below, and 50% at worst).", "In an early sample, Quantum ESPRESSO differs from VASP by 7% (47 cases, mostly below, and at worst −9.9 against +1.9 mV) in the step, and 11% (56 cases, mostly below, and 18% at worst) in the bridge's energy. Each such percentage is the sum of the differences' sizes over the sum of the values'. A later case can differ by more than the sample's worst.", "A Janus layer's own step differs between the codes through Quantum ESPRESSO's potentials, which were made for PBE. In one MoSSe layer its step is 11% under VASP's with PseudoDojo's and 5% over with SG15's, while harder potentials move VASP's by under 2%.", "Band edges and gaps weren't checked against measurements. These methods' gaps, HSE06's included, are usually under a free layer's quasiparticle gap."], "layers_from_the_bottom": [{"layer": "MoSSe (S–Mo–Se from the bottom)", "structure": "trigonal prismatic (H)", "r²SCAN+rVV10": {"own_lattice_constant_A": 3.236, "strain_percent": -4.0, "size_of_its_own_step_V": 0.776}}, {"layer": "MoSSe (Se–Mo–S from the bottom)", "structure": "trigonal prismatic (H)", "r²SCAN+rVV10": {"own_lattice_constant_A": 3.236, "strain_percent": -4.0, "size_of_its_own_step_V": 0.776}}], "symmetry": "The two hollow stackings are each other's mirror images, with the same energy and opposite dipoles. So only the first is listed, and the bridge and the eclipsed stacking have no vertical dipole.", "lattice_constant_A": {"r²SCAN+rVV10": 3.106, "rev-vdW-DF2": 3.099, "optB86b-vdW": 3.096, "LDA": 3.054}, "binding_energy_in_the_lower_hollow_meV_per_A2": {"r²SCAN+rVV10": 22.29, "LDA": 11.71}, "stackings": {"first hollow": {"sites": "AbA BcB", "spacing_A": {"r²SCAN+rVV10": 3.376, "rev-vdW-DF2": 3.283, "optB86b-vdW": 3.291, "LDA": 3.196}, "potential's_step_mV": {"r²SCAN+rVV10": -21.9, "rev-vdW-DF2": -22.9, "optB86b-vdW": -21.2, "LDA": -27.5, "HSE06-D3(BJ)": -21.4}, "upward_force_left_on_the_upper_layer_eV_per_A_per_cell": {"HSE06-D3(BJ)": -0.157}, "electrons_moved_up_1e12_per_cm2": {"r²SCAN+rVV10": [0.6]}, "rise_of_the_mean_potential_at_the_atoms_between_the_layers_mV": {"r²SCAN+rVV10": -19.5, "rev-vdW-DF2": -19.4, "rev-vdW-DF2 with spin–orbit coupling": -19.6, "optB86b-vdW": -18.1, "LDA": -23.2, "HSE06": -19.4}, "shear_mode_of_rigid_layers_per_cm": {"r²SCAN+rVV10": 16.1, "optB86b-vdW": 17.2, "LDA": 18.9}, "breathing_mode_of_rigid_layers_per_cm": {"r²SCAN+rVV10": 30.6, "rev-vdW-DF2": 31.4, "optB86b-vdW": 31.2, "LDA": 30.3}, "gap_eV": {"r²SCAN+rVV10": 1.471, "rev-vdW-DF2": 1.238, "rev-vdW-DF2 with spin–orbit coupling": 1.147, "optB86b-vdW": 1.245, "LDA": 1.234, "HSE06": 1.856}, "valence_and_conduction_edges_against_the_vacuum_above_eV": {"r²SCAN+rVV10": [-6.128, -4.657], "rev-vdW-DF2": [-6.102, -4.865], "rev-vdW-DF2 with spin–orbit coupling": [-6.025, -4.877], "optB86b-vdW": [-6.053, -4.808], "LDA": [-6.117, -4.884], "HSE06": [-6.324, -4.468]}, "their_places": {"r²SCAN+rVV10": ["K, with 0% and 100% on the layers from the bottom", "0.56 of the way from Γ to K, with 54% and 46% on the layers from the bottom"], "rev-vdW-DF2 with spin–orbit coupling": ["K, with 1% and 99% on the layers from the bottom", "0.56 of the way from Γ to K, with 54% and 46% on the layers from the bottom"], "HSE06": ["K, with 0% and 100% on the layers from the bottom", "0.56 of the way from Γ to K, with 54% and 46% on the layers from the bottom"]}, "splitting_of_the_top_two_filled_levels_at_K_meV": {"r²SCAN+rVV10": 27.0, "rev-vdW-DF2": 29.0, "rev-vdW-DF2 with spin–orbit coupling": 30.0, "optB86b-vdW": 27.0, "LDA": 36.0, "HSE06": 27.0}}, "bridge": {"sites": "midway between the hollows", "energy_over_the_first_hollow_meV_per_cell": {"r²SCAN+rVV10": 10.81, "LDA": 13.52, "HSE06-D3(BJ)": 22.4}, "spacing_A": {"r²SCAN+rVV10": 3.464, "LDA": 3.323}, "upward_force_left_on_the_upper_layer_eV_per_A_per_cell": {"HSE06-D3(BJ)": -0.147}}, "eclipsed": {"sites": "AbA AbA", "energy_over_the_first_hollow_meV_per_cell": {"r²SCAN+rVV10": 55.48, "LDA": 52.97, "HSE06-D3(BJ)": 109.88}, "spacing_A": {"r²SCAN+rVV10": 3.87, "rev-vdW-DF2": 3.794, "optB86b-vdW": 3.8, "LDA": 3.828}, "upward_force_left_on_the_upper_layer_eV_per_A_per_cell": {"HSE06-D3(BJ)": -0.12}}}, "sliding_between_the_hollows": {"change_in_the_step_from_the_first_to_the_second_mV": {"r²SCAN+rVV10": 43.8, "rev-vdW-DF2": 45.7, "optB86b-vdW": 42.4, "LDA": 55.0, "HSE06-D3(BJ)": 42.7}, "half_the_change_in_polarisation_pC_per_m": {"r²SCAN+rVV10": 0.194, "rev-vdW-DF2": 0.203, "optB86b-vdW": 0.188, "LDA": 0.244, "HSE06-D3(BJ)": 0.189}, "methods_agree_on_that_change's_sign": "yes", "barrier_from_the_lower_hollow_meV_per_cell": {"r²SCAN+rVV10": 10.81, "LDA": 13.52}, "barrier_from_the_lower_hollow_meV_per_A2": {"r²SCAN+rVV10": 1.294, "LDA": 1.674}, "largest_shear_stress_out_of_the_lower_hollow_MPa": {"r²SCAN+rVV10": 363.0, "LDA": 483.0}}, "lone_wall_between_opposite_domains": {"model": "These are worked out from each method's sliding curve and the layer's stiffness, by the continuum Frenkel–Kontorova model of two flat sheets that share the strain, and not from a cell with a wall in it. A shear wall runs along the slip, and a tensile one across it. The width is the slip over its steepest gradient.", "layer's_C11_and_C12_N_per_m": {"r²SCAN+rVV10": [176.9, 38.7], "rev-vdW-DF2": [171.0, 35.3], "optB86b-vdW": [172.1, 35.6], "LDA": [183.1, 36.2]}, "shear_wall's_energy_eV_per_nm": {"r²SCAN+rVV10": 0.891, "optB86b-vdW": 0.928, "LDA": 1.039}, "shear_wall's_width_nm": {"r²SCAN+rVV10": 5.18, "optB86b-vdW": 4.89, "LDA": 4.61}, "tensile_wall's_energy_eV_per_nm": {"r²SCAN+rVV10": 1.426, "optB86b-vdW": 1.473, "LDA": 1.641}, "tensile_wall's_width_nm": {"r²SCAN+rVV10": 8.28, "optB86b-vdW": 7.76, "LDA": 7.29}}, "r²SCAN+rVV10_along_the_long_diagonal": {"shift_from_the_eclipsed_stacking_A": [0.0, 0.897, 1.793, 2.242, 2.69], "energy_meV_per_cell": [55.48, 33.33, 0.0, 6.09, 10.81], "spacing_A": [3.87, 3.649, 3.376, 3.425, 3.464], "potential's_step_mV": [0.0, -3.5, -21.9, -14.1, 0.0]}, "r²SCAN+rVV10_structure_in_the_first_hollow": {"cell_A": [[2.69, -1.5531, 0.0], [2.69, 1.5531, 0.0], [0.0, 0.0, 24.0]], "fractional_positions": {"S": "0.0000 0.0000 0.2916; 0.3333 0.3333 0.7084", "Mo": "0.3333 0.3333 0.3570; 0.6667 0.6667 0.6430", "Se": "0.0000 0.0000 0.4297; 0.3333 0.3333 0.5703"}}, "run_times": ["r²SCAN+rVV10 relaxation in VASP, 8 runs (3 to 6 atoms): 58 to 282 s each on 8 vCPUs (AMD EPYC).", "r²SCAN+rVV10 relaxation in VASP, 4 runs (6 atoms): 189 to 303 s each on 16 vCPUs (AMD EPYC, Intel Xeon).", "r²SCAN+rVV10 single point and bands in VASP (6 atoms): 102 s on 16 vCPUs (Intel Xeon).", "r²SCAN+rVV10 single points in VASP (6 atoms): 459 s on 8 vCPUs (AMD EPYC).", "rev-vdW-DF2 relaxation in VASP, 10 runs (3 to 6 atoms): 22 to 206 s each on 8 vCPUs (AMD EPYC, Intel Xeon).", "rev-vdW-DF2 single point and bands in VASP (6 atoms): 140 s on 8 vCPUs (Intel Xeon).", "rev-vdW-DF2 single point and bands with spin–orbit coupling in VASP (6 atoms): 250 s on 16 vCPUs (AMD EPYC).", "rev-vdW-DF2 single points in VASP (6 atoms): 236 s on 8 vCPUs (Intel Xeon).", "optB86b-vdW relaxation in VASP, 10 runs (3 to 6 atoms): 48 to 300 s each on 8 vCPUs (AMD EPYC, Intel Xeon).", "optB86b-vdW single point and bands in VASP (6 atoms): 117 s on 8 vCPUs (AMD EPYC).", "optB86b-vdW single points in VASP (6 atoms): 299 s on 8 vCPUs (AMD EPYC).", "LDA relaxation in VASP, 10 runs (3 to 6 atoms): 18 to 294 s each on 8 vCPUs (AMD EPYC, Intel Xeon).", "LDA single point and bands in VASP (6 atoms): 111 s on 8 vCPUs (AMD EPYC).", "LDA single points in VASP (6 atoms): 161 s on 8 vCPUs (Intel Xeon).", "HSE06-D3(BJ) single point in VASP, 3 runs (6 atoms): 611 to 1,105 s each on 32 vCPUs (AMD EPYC).", "r²SCAN+rVV10 single points with spin in VASP (6 atoms): 436 s on 8 vCPUs (Intel Xeon).", "r²SCAN+rVV10 single points of the layers, together and alone, in VASP (6 atoms): 208 s on 8 vCPUs (AMD EPYC)."]}